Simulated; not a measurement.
{"formula": "ZnZr(SO4)3", "space_group": "R3c", "property": "lattice thermal conductivity", "of": {"temperature_K": 300}, "method": {"name": "harmonic phonons by finite displacements in r²SCAN", "program": "Our DFT code for the forces and phonopy 4.13 for the interpolation, with our own scripts for the force constants and sums", "known_error": "In our tests of r²SCAN, 11 of 136 crystals with a measured structure had an imaginary mode, and in 7 crystals whose lowest mode was at 20i to 73i cm⁻¹, VASP's lay within 9 cm⁻¹ of it."}, "notes": ["The remaining notes are on the crystal's structure and ground state.", "The gap in r²SCAN is typically 20 to 30% too narrow, by our tests."], "caution": "Some of these results are doubtful; see the notes after them.", "values": {"conductivity_W_per_m_K": null}, "structure": {"cell": {"a": 8.74, "c": 22.583}, "sites": [["Zn", "6a", 0, 0, 0.0005], ["Zr", "6a", 0, 0, 0.2105], ["S", "18b", 0.0121, 0.2945, 0.1021], ["O", "18b", 0.0285, 0.2083, 0.7615], ["O", "18b", 0.0384, 0.2132, 0.0501], ["O", "18b", 0.1534, 0.4644, 0.8222], ["O", "18b", 0.1598, 0.4693, 0.112]], "relaxed_in": "r²SCAN", "starting_structure": "a calculated one from the Materials Project"}, "ground_state": {"method": "r²SCAN", "program": "our DFT code", "energy_above_hull_meV_per_atom": 0, "magnetic_order": "none"}, "notes_on_the_results": {"notes": ["No conductivity was calculated, since the Boltzmann equation needs every phonon to be real.", "There are imaginary modes at 4 of the 4 wavevectors that were calculated. The lowest calculated mode is 53i cm⁻¹ at Γ. It has 99% of its kinetic energy on O, and moves the atoms mostly perpendicular to c. O moves furthest. So the crystal would distort at 0 K, unless zero-point motion prevents it. Heat can make such a structure stable, which harmonic phonons can't show."]}, "run_times": {"this_property": ["Our DFT code, r²SCAN single point (34 atoms, 32 k-points): 27 s on 4 vCPUs (AMD EPYC).", "Our DFT code, r²SCAN single point, 153 runs: from 12 s (34 atoms, 32 k-points) to 43 s (68 atoms, 16 k-points) on 16 vCPUs, summing to 54 min.", "Our DFT code, r²SCAN DFPT permittivity and Born charges with their ground state (34 atoms, 25 k-points, further k-points of its own for the field's response): 23 s on 16 vCPUs (AMD EPYC).", "phonopy, phonon spectrum and thermal properties from given force constants (34 atoms): 9 s on 4 vCPUs (AMD EPYC).", "phonopy, phonon density of states from given force constants (34 atoms): 4 s on 4 vCPUs (AMD EPYC).", "Together these used 15 vCPU-hours."]}}